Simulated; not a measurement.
{"formula": "Ca2AgWO6", "space_group": "P1", "property": "effective masses", "method": {"name": "r²SCAN without spin–orbit coupling or phonons, as the bare bands' conductivity masses, averaged over each edge's carriers at 300 K", "program": "The DFT code and BoltzTraP2 26.3.1"}, "notes": ["A carrier's mass is the harmonic mean over directions.", "The distance to the next band is the least at one k-point, among the states within 0.1 eV of the edge.", "Spin–orbit coupling on its heavy atoms can change the masses markedly.", "The moments are held in their order, which a real crystal may have lost at 300 K. Another order, even of nearly the same energy, can halve or double a heavy mass.", "The remaining notes are on the crystal's structure and ground state.", "r²SCAN can choose the wrong magnetic order, or give one to a crystal that really has none."], "caution": "Some of these results are doubtful; see the notes after them.", "structure": {"cell": {"a": 5.46, "b": 5.65, "c": 5.755, "alpha": 118, "beta": 118.6, "gamma": 90.07}, "sites": [["Ag", "1a", 0, 0, 0], ["Ca", "1a", 0.2634, 0.822, 0.5456], ["Ca", "1a", 0.7697, 0.3271, 0.5391], ["W", "1a", 0.4893, 0.479, 0.9805], ["O", "1a", 0.1302, 0.196, 0.8239], ["O", "1a", 0.236, 0.6857, 0.8613], ["O", "1a", 0.3808, 0.2267, 0.556], ["O", "1a", 0.5707, 0.6442, 0.3855], ["O", "1a", 0.695, 0.2116, 0.0655], ["O", "1a", 0.8194, 0.6913, 0.0699]], "relaxed_in": "r²SCAN", "starting_structure": "a calculated one from the Materials Project"}, "values": {"electron_mass_mₑ": 3.7, "electron_masses_by_direction_mₑ": {"at 17° from b": 1.7, "at 19° from a": 5.0, "at 7° from the normal to the ab plane": 40}, "electron_density_of_states_mass_mₑ": 6.7, "effective_density_of_conduction_states_at_300_K_per_cm3": 4.4e+20, "distance_to_the_next_conduction_band_of_its_spin_eV": 2.48, "hole_mass_mₑ": 11, "hole_masses_by_direction_mₑ": {"at 5° from a": 5.8, "at 4° from b": 13, "at 3° from the normal to the ab plane": 39}, "hole_density_of_states_mass_mₑ": 14, "effective_density_of_valence_states_at_300_K_per_cm3": 1.4e+21, "distance_to_the_next_valence_band_of_its_spin_eV": 0.16}, "ground_state": {"method": "r²SCAN", "program": "dft", "energy_above_hull_meV_per_atom": 101, "magnetic_order": "antiferromagnetic"}, "notes_on_the_results": {"notes": ["The gap of these bands, 0.66 eV, is well under HSE06's, 1.85, so their edges may be other states than the real ones, or have other shapes.", "The magnetic cell is twice as large as the crystal's primitive cell. That folds the bands, so the next band can be the same one, brought from another wavevector.", "The remaining notes are on the crystal's structure and ground state.", "Another structure of this formula, one from the Materials Project in space group P2_1/c, lies 24 meV per atom below the crystal.", "Without a U, the gap in r²SCAN of a compound with moments on an open d shell can be several times too narrow."], "on_the_method": {"known_error": "We have no test on magnets or on bands as narrow as its electrons' and holes', whose masses depend strongly on the functional, and whose real carriers often hop as small polarons."}}, "run_times": {"this_property": ["r²SCAN single point with band energies, 6 runs (20 atoms, 168 k-points, spin-polarised): from 31 s (bands at 2 k-points) to 2.2 min (bands at 320 k-points) on 16 vCPUs (AMD EPYC), summing to 7.6 min.", "BoltzTraP2, band interpolation and Boltzmann transport (20 atoms, 8 bands, 643 irreducible k-points): 9 s on 4 vCPUs (AMD EPYC).", "Together these used 2.0 vCPU-hours."]}}